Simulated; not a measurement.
{"formula": "Zr4Cu3", "space_group": "I4/mmm", "property": "Bader charges", "method": {"name": "r²SCAN, with Bader's analysis of the density", "program": "our DFT code", "known_error": "In our tests on over 100 crystals, our DFT code's and VASP's mean charges of an element differed by 0.01 e in the median, and by about 0.3 e at most, in perchlorates, where our DFT code's match a calculation with all the electrons."}, "notes": ["Sites are numbered by element in the order of the structure's list, and are given only where an element's atoms differ by 0.05 e or more.", "A Bader charge is not an oxidation state: in a salt it's usually smaller, and in an alloy it also counts how the atoms share the space.", "Our own script averages the atoms' charges, and gives any maximum of the density on a bond between two like atoms of a non-metal or metalloid to those atoms.", "Electrons between the atoms, as in an electride, count as an atom's unless the density has a maximum there."], "caution": "Some of these results are doubtful; see the notes after them.", "values": {"mean_charges_e": {"Zr": null, "Cu": -0.9}, "charges_of_unlike_sites_e": {"Cu1": -1.24, "Cu2": -0.73}, "mean_basin_volumes_Å3": {"Zr": 18.1, "Cu": 17.5}, "electrons_outside_the_atoms_per_formula_unit": null}, "structure": {"cell": {"a": 3.248, "c": 24.138}, "sites": [["Zr", "4e", 0, 0, 0.1586], ["Zr", "4e", 0, 0, 0.429], ["Cu", "2a", 0, 0, 0], ["Cu", "4e", 0, 0, 0.2746]], "relaxed_in": "r²SCAN", "starting_structure": "a calculated one from the Alexandria database"}, "ground_state": {"method": "r²SCAN", "program": "our DFT code", "energy_above_hull_meV_per_atom": 30, "magnetic_order": "none"}, "notes_on_the_results": {"notes": ["The density has maxima away from the nuclei, whose 0.50 electrons per formula unit belong to no atom.", "Some are so faint that a small change of the density could remove them. Zr has +0.80 e with them and about +0.67 without, so its charge is not settled."]}, "run_times": {"this_property": ["Our DFT code, r²SCAN single point with Bader charges (7 atoms, 675 k-points): 35 s on 4 vCPUs (AMD EPYC)."]}}